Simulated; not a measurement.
{"formula": "Na2ZrGe2O7", "space_group": "P-1", "property": "orbital make-up of the electronic states", "method": {"name": "r²SCAN, with Löwdin's projections of the states", "program": "our DFT code", "known_error": "In our tests on 61 crystals, our DFT code and VASP agreed within 0.05 eV on a centre and 1 point on a share nine times in ten, but another choice of orbitals often changes a share by 10 to 60% of itself, and typically moves a centre by 0.1 eV, or by 0.3 for an early metal's d and 0.7 for a metal's p."}, "notes": ["Our DFT code projects the states on free atoms' orbitals, made orthogonal by Löwdin's method, and our own script averages over energy, so counts and shares are approximate.", "A shell's centre is the mean energy of the middle 80% of its filled states, over all its element's atoms, and its marks are the means around their 10% and 90% points. Its count includes its share of the bonds, so a formally empty shell has one too.", "What a shell has below the lowest energy that is counted, as in the 2s bands of N, O and F, is left out, so its count can be short.", "Energies are from the valence-band top, and states are counted down to −12 eV, or −17 for Ge 4s. A shell may have gaps between its marks, so its centre is a mean and needn't be a level. Weight in a distant band can pull a mark far out, and the centre too.", "The shares of the highest filled and the lowest empty state are means over any states that are degenerate with them. Those within 0.3 eV can differ, since a flatter band nearby can outweigh that state.", "The remaining notes are on the crystal's structure and ground state.", "The gap in r²SCAN is typically 20 to 30% too narrow, by our tests."], "caution": "Some of these results are doubtful; see the notes after them.", "values": {"filled_shells": {"Zr 4d": {"electrons_per_atom": 1.7, "centre_eV": -2.85, "lower_mark_eV": -5.2, "upper_mark_eV": -1.2}, "Ge 4s": {"electrons_per_atom": 0.5, "centre_eV": -6.69, "lower_mark_eV": -7.3, "upper_mark_eV": -5.5}, "Ge 4p": {"electrons_per_atom": 1.0, "centre_eV": -3.67, "lower_mark_eV": -4.6, "upper_mark_eV": -1.9}, "O 2p": {"electrons_per_atom": 5.0, "centre_eV": -1.91, "lower_mark_eV": -4.8, "upper_mark_eV": -0.4}}, "shares_within_0.3_eV_of_the_valence_band_top_percent": {"O 2p": 97, "Zr 4d": 1, "the rest": 2}, "shares_within_0.3_eV_of_the_conduction_band_bottom_percent": {"Ge 4s": 14, "O 2p": 10, "Zr 4d": 2, "Ge 4p": 2, "the rest": 72}, "shares_of_the_highest_filled_state_percent": {"O 2p": 98, "Ge 4p": 1, "the rest": 1}, "shares_of_the_lowest_empty_state_percent": {"Ge 4s": 13, "O 2p": 8, "Zr 4d": 1, "Ge 4p": 1, "the rest": 77}}, "structure": {"cell": {"a": 5.641, "b": 6.65, "c": 9.157, "alpha": 70.23, "beta": 89.02, "gamma": 87.21}, "sites": [["Na", "2i", 0.2255, 0.4085, 0.1192], ["Na", "2i", 0.2699, 0.1571, 0.5055], ["Zr", "2i", 0.2678, 0.8014, 0.2771], ["Ge", "2i", 0.1977, 0.5529, 0.6644], ["Ge", "2i", 0.2755, 0.8536, 0.8561], ["O", "2i", 0.0471, 0.0202, 0.7532], ["O", "2i", 0.1021, 0.504, 0.3409], ["O", "2i", 0.2149, 0.5928, 0.8493], ["O", "2i", 0.2517, 0.7906, 0.5142], ["O", "2i", 0.2793, 0.7969, 0.0545], ["O", "2i", 0.4026, 0.3504, 0.6693], ["O", "2i", 0.4461, 0.0905, 0.2301]], "relaxed_in": "r²SCAN", "starting_structure": "a calculated one from the Materials Project"}, "ground_state": {"method": "r²SCAN", "program": "our DFT code", "energy_above_hull_meV_per_atom": 0, "magnetic_order": "none"}, "notes_on_the_results": {"notes": ["The rest of the states lies in shells that aren't named, such as most elements' outer s, or in no orbital, as between the atoms. At the conduction-band bottom it is so large that the named shells are a poor description. Most metals' empty p shells aren't projected on, so their neighbours' counts and shares take in part of that weight."]}, "run_times": {"this_property": ["Our DFT code, r²SCAN single point with density of states (24 atoms, 60 k-points, 630-point k-mesh for the density of states): 75 s on 16 vCPUs (AMD EPYC)."]}}